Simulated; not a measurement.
{"material": "amorphous SiO₂/largely crystalline HfO₂ with an oxide layer of 50% Ba and 50% W", "family": "dipole layers between amorphous silica and largely crystalline hafnia", "design": {"dopant": "Ba", "codopant": "W", "share": 50}, "added_cations_1e14_per_cm2": {"Ba": 3.63, "W": 3.63}, "method": "Learned potentials made this structure. NEP89 quenched the two films, and PET-MAD relaxed them, and then, with every mass set to 25 u, melted the middle of the stack at 5000 K, held it at 3200 K for 4.5 ps, cooled it to 1400 K in 9 ps and then to 100 K, and relaxed it. r²SCAN at 500 eV (PAW, Γ point, dipole correction) then relaxed it for up to 12 steps, towards 0.12 eV/Å. Atoms tagged 0 stayed where the potentials put them, and those tagged 2 moved as one body. The undoped stacks' and crystalline oxides' values were calculated beforehand in the DFT code, with the same PAW files. A threshold shift is the vacuum step of a blank, which is the same stack with a layer of HfO₂, less this stack's.", "check_against_measurements": "This method missed its check: for six elements, differences between mean shifts were 0.32 V off, where 0.25 was allowed and predicting no change gives 0.44. That supports a large change's direction, and not its size. The other quantities are unchecked. No measured shift was compared for Ba. No measured shift was compared for W.", "limits": "There is no silicon channel, gate metal or fixed charge, and the layer was put at the interface by hand. The potentials have no explicit long-range electrostatics. PET-MAD's energies favour large dipoles more than r²SCAN's do, so it probably exaggerates differences between layers. The slab's free faces can set its gap. The melt's height is fixed by an assumed volume for each oxide, which the added thickness mostly repeats.", "note": "This is one small glass. Its step scatters from glass to glass by 0.6 to 1.2 V, depending on the layer, so only the mean of many is a prediction. A state's shares are as the DFT code divides it among the atoms, and another division would give other shares.", "zero_of_the_shifts": "The blank only adds HfO₂ to HfO₂, which should shift nothing, yet its vacuum step lies 0.26 ± 0.05 V from that of the stack with no layer, for an unknown cause. So the zero of these shifts is unsure by about that much, and those from the blank were mostly more negative than the measured ones.", "threshold_shift_of_all_cells_V": {"mean": -0.804, "standard_error": 0.086, "cells": 128, "mean_from_the_stack_with_no_layer": -0.54}, "r2SCAN": {"vacuum_step_hafnia_less_silica_eV": -0.908, "slab_gap_eV": 3.625, "highest_filled_state_shares": {"Si": 0.04, "O": 0.94, "Hf": 0.0, "W": 0.0, "Ba": 0.01}, "lowest_empty_state_shares": {"Si": 0.0, "O": 0.44, "Hf": 0.04, "W": 0.51, "Ba": 0.01}, "threshold_shift_V": -0.944, "largest_force_left_eV_per_angstrom": 0.117, "dopants": {"Ba": {"effective_coordination_number": 5.39, "oxygen_bond_angstrom": 2.721, "share_of_its_oxygens_on_Si": 0.26, "share_of_its_oxygens_on_Hf": 0.35}, "W": {"effective_coordination_number": 3.96, "oxygen_bond_angstrom": 1.783, "share_of_its_oxygens_on_Si": 0.0, "share_of_its_oxygens_on_Hf": 0.44}}, "Si_O_Si_bridges": 47, "oxygens_on_one_Si": 2, "O_O_bonds": 0}, "structure_from_the_learned_potentials": {"cell_angstrom": [10.5, 10.5, 30.0], "elements": "Si Si Si O O O O O Si O O O O O O O O O Si O Si O O O Si O O O O O Si O Si O O Si Si O Si Si Si O O O Si O O O Si O O Si O Si Si O O O O O O O O Si O O O Si Si O Si Si Hf O O Hf Hf O Hf O O O O O O Hf O Hf O Hf Hf O O Hf Hf O O O O Hf O O Hf O O O O Hf Hf Hf O Hf O O O O O Hf O O O O O Hf O Hf Hf O Hf O O O Hf O Hf O O O O O Hf O O O W O O O O O O Ba O W Ba W O Ba O O O O O O W O O Ba", "tags": "101000110010010110110100101010110101100011110110011011010001100101011000122122212221121222221212122211121121112211112121112121221111222221211121111111111111111111111111", "positions_angstrom": [[4.918, 8.099, 11.212], [5.356, 6.507, 5.738], [5.552, 1.562, 9.1], [4.18, 5.397, 5.577], [1.628, 4.806, 5.506], [1.114, 8.47, 7.672], [4.712, 2.318, 10.245], [4.819, 3.942, 12.285], [8.049, 5.33, 5.95], [6.78, 2.412, 8.403], [0.094, 1.578, 12.342], [6.089, 2.103, 5.886], [2.906, 4.525, 7.802], [2.829, 2.197, 12.228], [0.042, 10.028, 5.874], [8.762, 3.202, 11.461], [5.105, 6.638, 11.969], [6.75, 5.894, 5.145], [2.956, 5.589, 9.006], [5.898, 9.19, 11.915], [1.043, 8.726, 6.08], [5.457, 7.948, 9.686], [2.514, 9.02, 5.521], [9.442, 9.755, 8.206], [0.378, 1.778, 9.351], [4.476, 9.098, 7.424], [3.343, 8.435, 11.133], [7.927, 3.803, 6.458], [1.825, 10.146, 12.311], [8.487, 1.21, 6.655], [9.739, 4.156, 10.587], [0.308, 3.378, 9.662], [0.017, 8.71, 8.83], [10.465, 5.148, 11.686], [3.513, 2.834, 5.864], [1.624, 1.199, 11.842], [9.154, 1.603, 11.546], [0.571, 7.324, 5.42], [4.574, 1.642, 6.238], [4.758, 7.742, 8.258], [4.46, 2.362, 11.88], [1.638, 1.24, 10.193], [6.296, 0.264, 9.782], [5.304, 1.29, 12.616], [0.358, 5.767, 5.859], [9.507, 1.19, 10.011], [0.909, 9.193, 10.074], [5.62, 6.753, 7.321], [9.351, 6.058, 8.384], [1.613, 5.839, 9.889], [8.85, 5.063, 9.578], [4.083, 9.208, 5.844], [4.1, 5.154, 10.065], [1.355, 5.987, 11.489], [9.804, 0.37, 7.078], [9.732, 7.365, 9.226], [4.896, 7.964, 5.119], [0.142, 5.61, 7.48], [4.504, 1.344, 7.842], [8.166, 8.908, 10.782], [2.679, 5.494, 12.258], [0.369, 1.413, 7.782], [4.37, 0.25, 5.42], [4.193, 5.278, 11.683], [9.456, 5.36, 5.123], [1.042, 7.511, 11.97], [3.315, 7.041, 8.425], [1.787, 8.843, 11.374], [7.096, 10.038, 11.013], [8.207, 6.273, 7.27], [3.06, 4.377, 6.178], [7.349, 2.369, 6.867], [6.607, 7.393, 19.446], [9.909, 5.169, 24.825], [6.412, 7.976, 24.88], [8.122, 10.118, 20.714], [1.163, 9.127, 24.449], [9.911, 10.419, 24.826], [8.16, 3.876, 24.454], [9.632, 9.421, 15.306], [1.161, 7.657, 23.059], [1.159, 5.133, 22.867], [2.91, 5.169, 24.82], [9.881, 2.146, 17.401], [8.194, 8.71, 19.174], [2.911, 1.294, 23.35], [4.069, 9.095, 18.557], [8.163, 9.126, 24.453], [6.408, 2.726, 24.881], [6.41, 1.29, 23.356], [1.16, 3.877, 24.448], [8.158, 2.406, 23.067], [6.735, 2.413, 17.384], [2.912, 6.543, 23.35], [8.204, 4.831, 20.76], [4.669, 10.382, 22.868], [6.212, 8.997, 20.643], [2.912, 7.979, 24.876], [4.666, 5.134, 22.869], [4.661, 3.877, 24.451], [2.925, 3.787, 20.98], [2.834, 6.288, 21.194], [1.142, 10.109, 20.746], [8.162, 7.656, 23.064], [9.91, 8.99, 20.951], [8.209, 6.181, 19.251], [8.16, 5.13, 22.87], [2.753, 7.472, 19.524], [9.881, 7.539, 19.468], [2.949, 2.353, 19.484], [4.664, 7.658, 23.062], [9.909, 1.291, 23.353], [2.903, 1.054, 21.188], [9.935, 3.713, 21.071], [4.649, 3.584, 19.171], [6.473, 6.268, 21.191], [8.16, 10.381, 22.871], [6.408, 2.33, 19.458], [6.41, 5.167, 24.828], [9.922, 0.991, 21.222], [1.139, 3.51, 19.178], [1.135, 6.197, 19.204], [1.159, 10.382, 22.866], [9.927, 2.27, 19.584], [9.914, 7.979, 24.876], [4.621, 10.259, 20.757], [4.665, 9.127, 24.451], [1.159, 2.406, 23.059], [1.148, 4.849, 20.767], [6.396, 1.008, 21.213], [8.27, 3.496, 19.172], [9.927, 6.28, 21.172], [6.412, 6.541, 23.354], [4.662, 2.408, 23.061], [9.91, 6.542, 23.352], [6.411, 10.417, 24.829], [2.912, 10.42, 24.819], [8.165, 1.0, 19.324], [2.909, 2.729, 24.874], [4.646, 6.534, 19.373], [4.675, 4.928, 20.718], [1.145, 0.962, 19.272], [9.911, 2.729, 24.878], [2.953, 8.993, 20.881], [8.341, 2.816, 16.637], [9.749, 7.35, 17.279], [1.114, 8.738, 19.088], [8.695, 4.502, 16.274], [10.243, 6.743, 14.54], [6.125, 7.56, 17.362], [7.897, 0.681, 11.99], [8.255, 6.95, 12.215], [2.619, 4.01, 15.214], [9.208, 7.728, 15.557], [6.399, 0.216, 14.452], [3.194, 2.388, 15.635], [8.288, 1.986, 15.104], [0.954, 10.456, 16.829], [3.022, 7.057, 17.182], [2.193, 1.125, 14.902], [4.379, 9.172, 15.67], [6.424, 3.764, 20.935], [4.693, 1.081, 19.277], [2.793, 2.143, 17.396], [4.449, 8.15, 17.077], [7.6, 7.598, 14.796], [4.897, 2.14, 15.326], [0.841, 5.042, 16.761]]}, "structure_after_r2SCAN": {"cell_angstrom": [10.5, 10.5, 30.0], "elements": "Si Si Si O O O O O Si O O O O O O O O O Si O Si O O O Si O O O O O Si O Si O O Si Si O Si Si Si O O O Si O O O Si O O Si O Si Si O O O O O O O O Si O O O Si Si O Si Si Hf O O Hf Hf O Hf O O O O O O Hf O Hf O Hf Hf O O Hf Hf O O O O Hf O O Hf O O O O Hf Hf Hf O Hf O O O O O Hf O O O O O Hf O Hf Hf O Hf O O O Hf O Hf O O O O O Hf O O O W O O O O O O Ba O W Ba W O Ba O O O O O O W O O Ba", "tags": "101000110010010110110100101010110101100011110110011011010001100101011000122122212221121222221212122211121121112211112121112121221111222221211121111111111111111111111111", "positions_angstrom": [[4.896, 8.113, 11.217], [5.356, 6.507, 5.738], [5.536, 1.586, 9.104], [4.18, 5.397, 5.577], [1.628, 4.806, 5.506], [1.114, 8.47, 7.672], [4.678, 2.366, 10.218], [4.779, 3.951, 12.283], [8.049, 5.33, 5.95], [6.78, 2.412, 8.403], [0.041, 1.573, 12.326], [6.089, 2.103, 5.886], [2.906, 4.525, 7.802], [2.758, 2.255, 12.179], [0.042, 10.028, 5.874], [8.738, 3.233, 11.466], [5.069, 6.653, 11.981], [6.75, 5.894, 5.145], [2.944, 5.593, 9.006], [5.867, 9.198, 11.93], [1.043, 8.726, 6.08], [5.44, 7.951, 9.694], [2.514, 9.02, 5.521], [9.442, 9.755, 8.206], [0.342, 1.793, 9.351], [4.476, 9.098, 7.424], [3.325, 8.461, 11.132], [7.927, 3.803, 6.458], [1.804, 10.173, 12.324], [8.487, 1.21, 6.655], [9.72, 4.181, 10.597], [0.297, 3.392, 9.686], [0.017, 8.71, 8.83], [10.438, 5.184, 11.692], [3.513, 2.834, 5.864], [1.574, 1.217, 11.836], [9.102, 1.629, 11.535], [0.571, 7.324, 5.42], [4.574, 1.642, 6.238], [4.758, 7.742, 8.258], [4.389, 2.392, 11.845], [1.587, 1.224, 10.189], [6.244, 0.291, 9.813], [5.196, 1.279, 12.561], [0.358, 5.767, 5.859], [9.453, 1.227, 9.996], [0.892, 9.193, 10.083], [5.62, 6.753, 7.321], [9.351, 6.058, 8.384], [1.598, 5.859, 9.884], [8.84, 5.06, 9.562], [4.083, 9.208, 5.844], [4.084, 5.166, 10.069], [1.334, 6.014, 11.481], [9.804, 0.37, 7.078], [9.72, 7.371, 9.223], [4.896, 7.964, 5.119], [0.142, 5.61, 7.48], [4.504, 1.344, 7.842], [8.139, 8.984, 10.812], [2.648, 5.5, 12.253], [0.369, 1.413, 7.782], [4.37, 0.25, 5.42], [4.165, 5.294, 11.685], [9.456, 5.36, 5.123], [1.037, 7.532, 11.99], [3.315, 7.041, 8.425], [1.774, 8.865, 11.385], [7.04, 10.088, 11.062], [8.207, 6.273, 7.27], [3.06, 4.377, 6.178], [7.349, 2.369, 6.867], [6.126, 7.974, 19.476], [9.418, 5.729, 24.85], [5.921, 8.536, 24.906], [7.631, 10.698, 20.739], [0.671, 9.687, 24.475], [9.42, 10.979, 24.852], [7.668, 4.436, 24.48], [9.178, 10.03, 15.342], [0.67, 8.217, 23.084], [0.668, 5.693, 22.892], [2.418, 5.729, 24.846], [9.402, 2.738, 17.433], [7.712, 9.291, 19.203], [2.42, 1.854, 23.376], [3.591, 9.67, 18.598], [7.672, 9.686, 24.479], [5.916, 3.286, 24.907], [5.919, 1.85, 23.381], [0.669, 4.437, 24.474], [7.667, 2.966, 23.093], [6.22, 3.014, 17.417], [2.42, 7.103, 23.376], [7.718, 5.406, 20.781], [4.178, 10.942, 22.894], [5.725, 9.574, 20.668], [2.42, 8.539, 24.902], [4.175, 5.694, 22.894], [4.17, 4.437, 24.477], [2.439, 4.352, 21.008], [2.342, 6.854, 21.214], [0.657, 10.687, 20.776], [7.67, 8.216, 23.09], [9.425, 9.562, 20.985], [7.726, 6.765, 19.277], [7.669, 5.69, 22.896], [2.26, 8.05, 19.564], [9.398, 8.12, 19.514], [2.469, 2.928, 19.512], [4.172, 8.218, 23.088], [9.417, 1.851, 23.379], [2.413, 1.622, 21.207], [9.452, 4.282, 21.087], [4.157, 4.176, 19.194], [5.984, 6.838, 21.207], [7.669, 10.941, 22.897], [5.91, 2.906, 19.487], [5.919, 5.727, 24.853], [9.435, 1.56, 21.235], [0.669, 4.091, 19.19], [0.64, 6.78, 19.234], [0.668, 10.942, 22.892], [9.446, 2.847, 19.609], [9.423, 8.539, 24.902], [4.131, 10.824, 20.79], [4.173, 9.687, 24.477], [0.667, 2.966, 23.085], [0.663, 5.42, 20.794], [5.913, 1.579, 21.233], [7.793, 4.078, 19.177], [9.438, 6.846, 21.2], [5.921, 7.101, 23.38], [4.17, 2.968, 23.087], [9.419, 7.102, 23.378], [5.92, 10.977, 24.855], [2.421, 10.98, 24.845], [7.682, 1.575, 19.339], [2.418, 3.289, 24.9], [4.153, 7.121, 19.397], [4.186, 5.506, 20.74], [0.672, 1.549, 19.296], [9.42, 3.289, 24.904], [2.465, 9.561, 20.919], [7.848, 3.428, 16.709], [9.296, 7.939, 17.301], [0.631, 9.327, 19.121], [8.22, 5.108, 16.332], [9.823, 7.339, 14.542], [5.652, 8.129, 17.396], [7.832, 0.748, 12.01], [8.215, 7.102, 12.312], [2.238, 4.583, 15.235], [8.789, 8.326, 15.586], [6.132, 0.601, 14.616], [2.787, 2.94, 15.617], [7.805, 2.6, 15.175], [0.538, 11.073, 16.866], [2.525, 7.609, 17.218], [1.719, 1.74, 14.877], [3.901, 9.747, 15.75], [5.94, 4.338, 20.952], [4.206, 1.656, 19.309], [2.396, 2.678, 17.386], [3.962, 8.696, 17.134], [7.175, 8.165, 14.88], [4.452, 2.61, 15.191], [0.424, 5.603, 16.807]]}, "run_times": ["melt and quench of 2 cells with the learned potential PET-MAD, 64 runs (168 atoms): 2,217 to 6,016 s each on 4 vCPUs (AMD EPYC, Intel Xeon).", "r²SCAN relaxation, 128 runs (168 atoms): 144 to 1,282 s each on 16 vCPUs (AMD EPYC, Intel Xeon).", "HSE06 single point, 4 runs (168 atoms): 447 to 1,241 s each on 16 vCPUs (AMD EPYC, Intel Xeon)."]}